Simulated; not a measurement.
{"formula": "Ta3O7F", "space_group": "Cmmm", "property": "elastic stiffness", "method": {"name": "r²SCAN, from the stresses under small strains with the atoms relaxed, at 0 K", "program": "dft", "known_error": "In our tests of r²SCAN on semiconductors and insulators without moments, the bulk modulus was typically 6% from the measured one (167 crystals), and the shear modulus 4%, mostly too high (57)."}, "notes": ["The values leave out spin–orbit coupling.", "The remaining notes are on the crystal's structure and ground state.", "The gap in r²SCAN is typically 20 to 30% too narrow, by our tests."], "caution": "Some of these results are doubtful; see the notes after them.", "values": {"bulk_modulus_GPa": null, "shear_modulus_GPa": null, "young_modulus_GPa": null, "poisson_ratio": null, "elastically_stable": null, "elastic_constants_GPa": null, "density_g_per_cm3": 8.36}, "structure": {"cell": {"a": 6.625, "b": 10.353, "c": 3.901}, "sites": [["Ta", "2a", 0, 0, 0], ["Ta", "4i", 0, 0.3162, 0], ["O", "2b", 0.5, 0, 0], ["O", "4j", 0, 0.2998, 0.5], ["O", "8p", 0.1898, 0.1415, 0], ["F", "2d", 0, 0, 0.5]], "relaxed_in": "r²SCAN", "starting_structure": "a calculated one from the Alexandria database"}, "ground_state": {"method": "r²SCAN", "program": "dft", "energy_above_hull_meV_per_atom": 62, "magnetic_order": "none"}, "notes_on_the_results": {"notes": ["Two cells with opposite strains lie on average 0.20 meV per atom lower than they would if their stress were linear in the strain, so the stresses give no reliable elastic constants. That happens where the structure is a shallow saddle at 0 K, so that a small strain of either sign tips its atoms off their places.", "A linear fit to the stresses all the same gives, in GPa, C₁₁ = 450, C₁₂ = 188, C₁₃ = 38.4, C₂₂ = 523, C₂₃ = 57.5, C₃₃ = 652, C₄₄ = 54.2, C₅₅ = 58.1, C₆₆ = 126 (atoms relaxed under strains of about 1%, x along a and y in the plane of a and b). Hill's mean of those gives a bulk modulus of 243 GPa and a shear modulus of 115 GPa. These numbers may be far off, and don't count as results.", "The remaining notes are on the crystal's structure and ground state.", "The crystal lies 62 meV per atom above another structure of this formula, one from the Materials Project in space group Cmmm too but with its atoms arranged differently."]}, "run_times": {"this_property": ["r²SCAN relaxation in a fixed cell for the elastic constants, 6 runs (11 atoms, 144 k-points): from 7 s to 15 s (both of those: 5 steps) on 16 vCPUs, summing to 60 s.", "r²SCAN relaxation in a fixed cell for the elastic constants (11 atoms, 144 k-points, 2 steps): 7 s on 4 vCPUs (AMD EPYC).", "Together these used 16 vCPU-minutes."]}}